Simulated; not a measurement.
{"title": "Diffusion of Ni through Zr, by vacancies", "series": ["Guests in Zr, on the host's site", "Ni in elemental metals, on the host's site"], "method": "Plane-wave PAW DFT in our DFT code, in a neutral periodic cell of the ideal crystal, of fixed size, at 0 K, with no zero-point energy or spin–orbit coupling. The learned potential PET-MAD-S 1.6 proposed starting structures, and gives none of the values. r²SCAN relaxed them with quicker settings: a 2×2×2 k-mesh, a smearing of 0.2 eV, coarser grids, larger cores for a host's late metals, and plane waves that fade out around 390 eV. r²SCAN's energies are single points at those structures, on a 5×5×4 mesh (interpolated from a coarser one) with that cutoff at 510 eV and a search for lower electronic and magnetic states, and are extrapolated from a smearing of 0.1 eV to none. PBEsol, RPBE and optB86b-vdW gave single points on the coarse mesh, with spin only where r²SCAN has moments and with those structures stretched to each one's own lattice, and take r²SCAN's correction for the mesh.", "search": "The potential found 11 forms and tried 69 paths between them. r²SCAN then made 15 relaxations, screened the saddles that could matter by single points, and made 22 climbing-image elastic bands, from bent starts. No saddle's vibrations were calculated. The search allows one vacancy, within 5.8 Å of the guest, and at most one host atom on a wrong site, so it leaves out clusters of vacancies. This is diffusion through the perfect lattice, while in a real film grain boundaries are often much faster.", "definitions": "The migration barrier is the highest saddle of the lowest path found on which the guest can travel without end, over the defect's lowest form. The pair has to travel as a whole, so the vacancy must also get round the guest, or leave it and come back. A binding energy is positive where the two attract. The activation energies are the highest saddle over the lone guest on its site, with and without the cost of making the vacancy, and hold at low temperature while few guests are paired. But where a vacancy costs less than the binding energy, most guests on these sites are paired in equilibrium, so the one with equilibrium vacancies counts from the pair, and equals the migration barrier. Clusters aren't allowed for. A guest that prefers another sort of site has to pay that difference too. A removed host atom joins the host. A relaxation volume is by how much the defect would swell the crystal at a fixed shape (which the bulk modulus also assumes), and directions are on the conventional cell's three axes.", "known_errors": "Against measurements, the main method's activation energies were 7% off on average (0.23 eV, and at worst 32% too low, for Pt in Pt) for self-diffusion in 9 metals, and 6% off on average (0.22 eV, and at worst 17% too high, for Al in Zr) for 14 solutes in Ni, W, Ti and Zr. Differences between guests in one host were off by 0.28 eV, which is 74% of their mean size, and 10 of the 11 over 0.3 eV had the right sign. That misses our mark for the differences. The barrier wasn't checked apart from the other terms. In tests, a final mesh 1.6 times as dense moved 9 barriers by 0.01 eV on average (0.4% of their size, and 0.03 eV at most), and 21 vacancies' formation energies by 0.03 eV on average (1.4% of their size, and 0.13 eV at most). Cells of twice the size moved 14 barriers by 0.09 eV on average (3.0% of their size, and 0.39 eV at most), and 12 vacancies' formation energies by 0.07 eV on average (2.3% of their size, and 0.29 eV at most). VASP in our DFT code's place moved 7 barriers by 0.01 eV on average (0.3% of their size, and 0.02 eV at most), and 4 vacancies' formation energies by 0.01 eV on average (0.3% of their size, and 0.02 eV at most). The search can miss a lower path or form. Of 53 routes that a test searched again, twice as hard and with other potentials, 4 ended with a saddle or a resting form over 0.1 eV lower, and 2 with one that much higher, by up to 23% of the barrier. Binding energies are less sure in proportion. The denser mesh moved 7 of them by 0.03 eV on average (9% of their size, and 0.06 eV at most), and the larger cells moved 10 by 0.04 eV (10%, and 0.14 eV at most).", "host": {"name": "Zr", "structure": "hexagonal close-packed", "space_group": "P6_3/mmc (194)", "r²SCAN lattice constants, Å": [3.245, 3.245, 5.155], "r²SCAN bulk modulus, GPa": 95, "supercell": "96 sites, at least 12.98 Å from their images"}, "values": {"migration barrier, eV": {"r²SCAN": 0.79, "PBEsol": 0.79, "RPBE": 0.68, "optB86b-vdW": 0.73}, "vacancy's formation energy, eV": {"r²SCAN": 2.29, "PBEsol": 2.18, "RPBE": 2.05, "optB86b-vdW": 2.17}, "activation energy with equilibrium vacancies, eV": {"r²SCAN": 2.88, "PBEsol": 2.81, "RPBE": 2.57, "optB86b-vdW": 2.75}, "binding energy of the lowest pair, eV": {"r²SCAN": 0.21, "PBEsol": 0.16, "RPBE": 0.17, "optB86b-vdW": 0.15}, "activation energy at a fixed concentration of vacancies, eV": {"r²SCAN": 0.59, "PBEsol": 0.63, "RPBE": 0.51, "optB86b-vdW": 0.58}, "r²SCAN binding energy of a pair 5.59 Å apart, partly with the quicker settings, eV": -0.01, "the path's highest hop that moves the guest": {"in which": "the guest moves 3.63 Å", "its top over the lowest pair, eV": {"r²SCAN": 0.79, "PBEsol": 0.79, "RPBE": 0.68, "optB86b-vdW": 0.74}}, "directions": "That barrier is for travel within the (0 0 1) plane or any equivalent. A vacancy that goes further than 5.8 Å from the guest wasn't tried, and might open more directions at that barrier.", "migration barrier in all three dimensions (an upper bound), eV": {"r²SCAN": 0.84, "PBEsol": 0.79, "RPBE": 0.71, "optB86b-vdW": 0.73}, "agreement": "r²SCAN, PBEsol, RPBE and optB86b-vdW put the migration barrier from 0.68 to 0.79 eV, a spread of 14% of r²SCAN's value."}, "rates": {"about": "Each is log₁₀ of a rate in s⁻¹, as ν exp(−E/kT) with that functional's energy. ν is 2.2 THz, the frequency in a sine-shaped well of the limiting hop's r²SCAN height, length and mass. That leaves out the entropy and the number of equivalent hops, which can add two or more decades, and an error of 0.1 eV is 0.75 decades at 400 °C.", "one pair's passages over the highest saddle": {"100 °C": {"r²SCAN": 1.6, "PBEsol": 1.7, "RPBE": 3.1, "optB86b-vdW": 2.5}, "400 °C": {"r²SCAN": 6.4, "PBEsol": 6.4, "RPBE": 7.2, "optB86b-vdW": 6.9}, "800 °C": {"r²SCAN": 8.6, "PBEsol": 8.6, "RPBE": 9.1, "optB86b-vdW": 8.9}}, "one guest atom's, with equilibrium vacancies": {"100 °C": {"r²SCAN": -26.6, "PBEsol": -25.6, "RPBE": -22.3, "optB86b-vdW": -24.8}, "400 °C": {"r²SCAN": -9.2, "PBEsol": -8.7, "RPBE": -6.9, "optB86b-vdW": -8.2}, "800 °C": {"r²SCAN": -1.2, "PBEsol": -0.8, "RPBE": 0.3, "optB86b-vdW": -0.6}}}, "the lowest form, in r²SCAN": {"form": "The guest is on a site of Zr, 0.65 Å from its centre. Empty site: Zr (3.8 Å from the guest).", "guest's nearest atoms' distances, Å": {"Zr": [2.73, 2.73, 2.78, 2.78, 3.18, 3.18, 3.22, 3.32, 3.32]}, "guest's moment, μB": 0.07, "relaxation volume, Å³": -23.1, "atoms around the guest (x y z from it, Å)": "Zr -1.13 2.47 0.29; Zr -2.71 -0.26 0.29; Zr -1.06 -1.22 -2.26; Zr 0.53 1.53 -2.26; Zr -0.93 -1.30 2.75; Zr 0.66 1.46 2.75; Zr 2.07 -1.19 -2.16; Zr 2.16 2.51 0.23; Zr -1.09 -3.13 0.23"}, "the highest saddle, in r²SCAN": {"on a hop in which": "the guest moves 3.63 Å", "guest's nearest atoms' distances, Å": {"Zr": [2.53, 2.58, 2.91, 2.92, 3.13, 3.17]}, "guest's moment, μB": 0.0, "relaxation volume, Å³": -19.4, "atoms around the guest (x y z from it, Å)": "Zr 0.01 2.47 -0.53; Zr 0.01 -1.40 2.16; Zr -1.59 1.38 2.00; Zr 1.62 1.38 2.00; Zr 0.01 -1.27 -2.86; Zr 0.01 -3.14 -0.42; Zr -1.62 1.50 -3.03; Zr 1.64 1.50 -3.04"}, "path": {"about": "Energies here are r²SCAN's with the quicker settings, over form A, which is the lowest with the final ones. These hops can be repeated without end, and each round advances the guest by 2.81 Å along [2 1 0] on average.", "forms": {"A": {"energy, eV": 0.0, "form": "The guest is on a site of Zr, 0.65 Å from its centre. Empty site: Zr (3.8 Å from the guest)."}, "B": {"energy, eV": 0.04, "form": "The guest is on a site of Zr, 0.25 Å from its centre. Empty site: Zr (3.4 Å from the guest)."}}, "hops": [{"from": "A", "to": "B", "in which": "an atom of Zr moves 2.66 Å", "top, eV": 0.15}, {"from": "B", "to": "B", "in which": "the guest moves 3.63 Å", "top, eV": 0.81}, {"from": "B", "to": "B", "in which": "an atom of Zr moves 2.69 Å", "top, eV": 0.14}, {"from": "B", "to": "A", "in which": "an atom of Zr moves 2.66 Å", "top, eV": 0.15}]}, "run_times": ["r²SCAN relaxation of the perfect supercell, in our DFT code (96 atoms): 91 s on 16 vCPUs (AMD EPYC).", "r²SCAN single points at the full cutoff, on the fine mesh with a search for lower electronic states, and on the coarse mesh, in our DFT code, 3 runs (95 to 96 atoms): 643 to 1,626 s each on 32 vCPUs (AMD EPYC, Intel Xeon).", "single points in PBEsol, RPBE, optB86b-vdW, in our DFT code, 4 runs (95 to 96 atoms): 165 to 2,689 s each on 8 vCPUs (AMD EPYC).", "relaxations of a reference crystal or molecule in each functional, in our DFT code, 4 runs (1 to 2 atoms): 7 to 18 s each on 8 vCPUs (AMD EPYC).", "a search for forms and paths with the learned potential PET-MAD-S 1.6, which only proposes structures (95 atoms): 406 s on 8 vCPUs (Intel Xeon).", "a stretch of the search for the lowest path, which is many r²SCAN relaxations and elastic bands, in our DFT code, 4 runs (95 atoms): 1,828 to 5,899 s each on 16 vCPUs (AMD EPYC).", "r²SCAN single points at the full cutoff, on the fine mesh with a search for lower electronic states, and on the coarse mesh, in our DFT code, 6 runs (95 atoms): 1,040 to 3,526 s each on 16 vCPUs (AMD EPYC, Intel Xeon).", "a search for single sites' forms with the learned potential PET-MAD-S 1.6, which only proposes structures, 2 runs (95 to 96 atoms): 57 to 129 s each on 4 vCPUs (AMD EPYC).", "r²SCAN relaxations of one site, in our DFT code, 2 runs (95 to 96 atoms): 86 to 294 s each on 8 vCPUs (AMD EPYC)."]}